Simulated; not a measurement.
{"formula": "BaGa2Te2Se2", "space_group": "Cccm", "property": "infrared spectrum", "method": {"name": "r²SCAN+rVV10, from the harmonic vibrations at Γ and the Born charges, with the response to a field in r²SCAN", "program": "dft", "known_error": "In our tests of r²SCAN on 200 measured infrared and Raman lines of 41 crystals, half of the frequencies were within 1.6% and nine in ten within 7%, soft ones worst, but no intensity was compared with a measurement."}, "notes": ["By symmetry, the optical modes are 5Ag + 6B1g + 5B2g + 5B3g, seen in Raman spectra alone; 3B1u + 6B2u + 6B3u, seen in infrared spectra alone; and 3Au, seen in neither.", "Only a few kinds of bond are examined in naming a mode's motion, so it may also stretch others.", "The lines are at their harmonic, transverse frequencies. Stability away from Γ wasn't calculated. Intensities are areas, averaged over directions and for a mole of the formula as it's written. A relative one has the largest as 100, and is null where symmetry forbids the line. Brackets give the direction of the field that is absorbed. Only the main shares of the kinetic energy are given.", "The values leave out spin–orbit coupling.", "The remaining notes are on the crystal's structure and ground state.", "The gap in r²SCAN+rVV10 is typically 20 to 30% too narrow, by our tests.", "With spin–orbit coupling a gap in r²SCAN+rVV10 is usually too narrow, so it needn't be nearer the real one than the gap without."], "values": {"infrared_active_lines": 15, "strongest_line_cm-1": 202, "its_intensity_km_per_mol": 576, "total_intensity_km_per_mol": 1297, "highest_polar_longitudinal_frequency_cm-1": 259, "lines": [{"frequency_cm-1": 26, "symmetry": "B3g", "relative_intensity": null, "raman_active": true, "kinetic_energy": "Ba 56%, Te 36%"}, {"frequency_cm-1": 35, "symmetry": "B3u (∥ a)", "relative_intensity": 0, "raman_active": false, "kinetic_energy": "Te 45%, Ba 26%, Se 17%"}, {"frequency_cm-1": 39, "symmetry": "B2g", "relative_intensity": null, "raman_active": true, "kinetic_energy": "Te 64%, Ba 33%"}, {"frequency_cm-1": 45, "symmetry": "B2u (∥ b)", "relative_intensity": 0, "raman_active": false, "kinetic_energy": "Te 43%, Ga 28%, Se 28%"}, {"frequency_cm-1": 57, "symmetry": "B3u (∥ a)", "relative_intensity": 1, "raman_active": false, "kinetic_energy": "Se 35%, Ba 32%, Ga 30%"}, {"frequency_cm-1": 57, "symmetry": "Au", "relative_intensity": null, "raman_active": false, "kinetic_energy": "Te 60%, Ga 31%"}, {"frequency_cm-1": 58, "symmetry": "B3g", "relative_intensity": null, "raman_active": true, "kinetic_energy": "Te 62%, Ga 22%, Ba 15%"}, {"frequency_cm-1": 69, "symmetry": "B1u (∥ c)", "relative_intensity": 5, "raman_active": false, "kinetic_energy": "Ba 64%, Te 24%"}, {"frequency_cm-1": 70, "symmetry": "B2g", "relative_intensity": null, "raman_active": true, "kinetic_energy": "Te 56%, Ga 28%"}, {"frequency_cm-1": 75, "symmetry": "B2u (∥ b)", "relative_intensity": 3, "raman_active": false, "kinetic_energy": "Se 33%, Ba 29%, Ga 22%"}, {"frequency_cm-1": 75, "symmetry": "B1g", "relative_intensity": null, "raman_active": true, "kinetic_energy": "Ba 39%, Se 32%, Ga 29%"}, {"frequency_cm-1": 85, "symmetry": "Ag", "relative_intensity": null, "raman_active": true, "kinetic_energy": "Ga 52%, Se 48%"}, {"frequency_cm-1": 89, "symmetry": "B1g", "relative_intensity": null, "raman_active": true, "kinetic_energy": "Ba 60%, Ga 24%, Se 17%"}, {"frequency_cm-1": 93, "symmetry": "B2g", "relative_intensity": null, "raman_active": true, "kinetic_energy": "Se 91%"}, {"frequency_cm-1": 96, "symmetry": "B3g", "relative_intensity": null, "raman_active": true, "kinetic_energy": "Se 75%, Ba 17%"}, {"frequency_cm-1": 106, "symmetry": "B3g", "relative_intensity": null, "raman_active": true, "kinetic_energy": "Te 63%, Se 18%"}, {"frequency_cm-1": 108, "symmetry": "B3u (∥ a)", "relative_intensity": 2, "raman_active": false, "kinetic_energy": "Te 55%, Ba 22%, Se 16%"}, {"frequency_cm-1": 110, "symmetry": "Au", "relative_intensity": null, "raman_active": false, "kinetic_energy": "Se 87%"}, {"frequency_cm-1": 117, "symmetry": "B1u (∥ c)", "relative_intensity": 16, "raman_active": false, "kinetic_energy": "Se 74%, Ba 16%"}, {"frequency_cm-1": 118, "symmetry": "B2u (∥ b)", "relative_intensity": 9, "raman_active": false, "kinetic_energy": "Te 42%, Ba 36%, Se 17%"}, {"frequency_cm-1": 123, "symmetry": "B1g", "relative_intensity": null, "raman_active": true, "kinetic_energy": "Te 73%, Ga 17%"}, {"frequency_cm-1": 124, "symmetry": "Ag", "relative_intensity": null, "raman_active": true, "kinetic_energy": "Te 69%, Ga 20%"}, {"frequency_cm-1": 127, "symmetry": "B2g", "relative_intensity": null, "raman_active": true, "kinetic_energy": "Ba 46%, Te 39%"}, {"frequency_cm-1": 144, "symmetry": "B3u (∥ a)", "relative_intensity": 0, "raman_active": false, "kinetic_energy": "Te 55%, Se 40%"}, {"frequency_cm-1": 151, "symmetry": "B2u (∥ b)", "relative_intensity": 7, "raman_active": false, "kinetic_energy": "Te 57%, Se 28%"}, {"frequency_cm-1": 174, "symmetry": "B3g", "relative_intensity": null, "raman_active": true, "kinetic_energy": "Ga 66%, Te 33%"}, {"frequency_cm-1": 174, "symmetry": "Ag", "relative_intensity": null, "raman_active": true, "kinetic_energy": "Se 64%, Te 24%"}, {"frequency_cm-1": 176, "symmetry": "B1g", "relative_intensity": null, "raman_active": true, "kinetic_energy": "Se 67%, Te 21%"}, {"frequency_cm-1": 179, "symmetry": "B2g", "relative_intensity": null, "raman_active": true, "kinetic_energy": "Ga 59%, Te 39%"}, {"frequency_cm-1": 198, "symmetry": "Ag", "relative_intensity": null, "raman_active": true, "kinetic_energy": "Se 52%, Ga 48%", "motion": "stretches Ga–Se"}, {"frequency_cm-1": 198, "symmetry": "B1g", "relative_intensity": null, "raman_active": true, "kinetic_energy": "Se 52%, Ga 47%", "motion": "stretches Ga–Se"}, {"frequency_cm-1": 202, "symmetry": "B3u (∥ a)", "relative_intensity": 100, "raman_active": false, "kinetic_energy": "Ga 66%, Se 29%", "motion": "stretches Ga–Se"}, {"frequency_cm-1": 203, "symmetry": "B2u (∥ b)", "relative_intensity": 2, "raman_active": false, "kinetic_energy": "Ga 65%, Se 30%", "motion": "stretches Ga–Se"}, {"frequency_cm-1": 207, "symmetry": "B1u (∥ c)", "relative_intensity": 40, "raman_active": false, "kinetic_energy": "Ga 70%, Te 30%"}, {"frequency_cm-1": 226, "symmetry": "Au", "relative_intensity": null, "raman_active": false, "kinetic_energy": "Ga 69%, Te 27%"}, {"frequency_cm-1": 244, "symmetry": "B2u (∥ b)", "relative_intensity": 28, "raman_active": false, "kinetic_energy": "Ga 58%, Se 41%", "motion": "stretches Ga–Se"}, {"frequency_cm-1": 244, "symmetry": "B3u (∥ a)", "relative_intensity": 12, "raman_active": false, "kinetic_energy": "Ga 59%, Se 40%", "motion": "stretches Ga–Se"}, {"frequency_cm-1": 265, "symmetry": "Ag", "relative_intensity": null, "raman_active": true, "kinetic_energy": "Ga 68%, Se 26%", "motion": "stretches Ga–Se"}, {"frequency_cm-1": 265, "symmetry": "B1g", "relative_intensity": null, "raman_active": true, "kinetic_energy": "Ga 72%, Se 22%", "motion": "stretches Ga–Se"}]}, "structure": {"cell": {"a": 6.545, "b": 11.786, "c": 11.665}, "sites": [["Ba", "4a", 0, 0, 0.25], ["Ga", "8l", 0.0122, 0.2593, 0], ["Te", "8k", 0.25, 0.25, 0.3297], ["Se", "8l", 0.2338, 0.0916, 0]], "relaxed_in": "r²SCAN+rVV10", "starting_structure": "a calculated one, made by putting other elements into a structure from the Materials Project or the Crystallography Open Database and relaxing it with the learned potential PET-OMat"}, "ground_state": {"method": "r²SCAN+rVV10", "program": "dft", "energy_above_hull_meV_per_atom": 19, "magnetic_order": "none"}, "notes_on_the_results": {"notes": ["The Born charges, as means over directions and each element's atoms, are 2.70 for Ba, 2.58 for Ga, −1.77 for Te and −2.15 for Se. A line's dipole needn't follow from the mean Born charges, since their principal values run from 1.94 to 3.24 for Ba, from 1.63 to 3.76 for Ga, from −2.14 to −1.15 for Te and from −2.82 to −1.76 for Se."]}, "run_times": {"this_property": ["r²SCAN+rVV10 finite-difference Γ-point phonons with their ground state (14 atoms, 48 k-points): 90 s on 16 vCPUs (AMD EPYC).", "r²SCAN DFPT permittivity and Born charges with their ground state (14 atoms, 48 k-points, further k-points of its own for the field's response): 88 s on 16 vCPUs (AMD EPYC).", "Together these used 47 vCPU-minutes."]}}